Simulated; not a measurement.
{"formula": "GdYV2O8", "space_group": "I-4m2", "property": "orbital make-up of the electronic states", "method": {"name": "r²SCAN, with Löwdin's projections of the states", "program": "our DFT code", "known_error": "In our tests on 61 crystals, our DFT code and VASP agreed within 0.05 eV on a centre and 1 point on a share nine times in ten, but another choice of orbitals often changes a share by 10 to 60% of itself, and typically moves a centre by 0.1 eV, or by 0.3 for an early metal's d and 0.7 for a metal's p."}, "notes": ["Our DFT code projects the states on free atoms' orbitals, made orthogonal by Löwdin's method, and our own script averages over energy, so counts and shares are approximate.", "A shell's centre is the mean energy of the middle 80% of its filled states, over all its element's atoms, and its marks are the means around their 10% and 90% points. Its count includes its share of the bonds, so a formally empty shell has one too.", "What a shell has below the lowest energy that is counted, as in the 2s bands of N, O and F, is left out, so its count can be short.", "r²SCAN puts Gd's filled 4f states about 3 eV too high, and its empty ones too low.", "Energies are from the valence-band top, and states are counted down to −12 eV. A shell may have gaps between its marks, so its centre is a mean and needn't be a level. Weight in a distant band can pull a mark far out, and the centre too.", "The shares of the highest filled and the lowest empty state are means over any states that are degenerate with them. Those within 0.3 eV can differ, since a flatter band nearby can outweigh that state.", "The rest of the states lies in shells that aren't named, such as most elements' outer s, or in no orbital, as between the atoms. Most metals' empty p shells aren't projected on, so their neighbours' counts and shares take in part of that weight.", "The d shells of Gd and Y are wide enough to take in part of the neighbours' states, so their weight in the filled states can be too high.", "These states are calculated without spin–orbit coupling, which would split Gd 4f.", "The remaining notes are on the crystal's structure and ground state.", "In a wide-gap oxide of Ti, V, Nb, Ta, Mo or W, the gap in r²SCAN is typically 0 to 15% below the measured edge of absorption, by our tests.", "r²SCAN can choose the wrong magnetic order, or give one to a crystal that really has none."], "caution": "The crystal's structure or ground state is in some doubt; see the notes after the results.", "values": {"filled_shells": {"Gd 5d": {"electrons_per_atom": 1.1, "centre_eV": -2.54, "lower_mark_eV": -3.7, "upper_mark_eV": -0.9}, "Gd 4f": {"electrons_per_atom": 7.1, "centre_eV": -1.82, "lower_mark_eV": -2.4, "upper_mark_eV": -1.2}, "Y 4d": {"electrons_per_atom": 1.1, "centre_eV": -2.54, "lower_mark_eV": -3.7, "upper_mark_eV": -1.0}, "V 3d": {"electrons_per_atom": 2.9, "centre_eV": -2.99, "lower_mark_eV": -3.8, "upper_mark_eV": -1.8}, "O 2p": {"electrons_per_atom": 4.8, "centre_eV": -1.92, "lower_mark_eV": -3.6, "upper_mark_eV": -0.4}}, "shares_within_0.3_eV_of_the_valence_band_top_percent": {"O 2p": 96, "Gd 4f": 2, "the rest": 1}, "shares_within_0.3_eV_of_the_conduction_band_bottom_percent": {"V 3d": 69, "O 2p": 12, "Y 4d": 9, "Gd 5d": 9, "the rest": 1}, "shares_of_the_highest_filled_state_percent": {"O 2p": 99, "the rest": 1}, "shares_of_the_lowest_empty_state_percent": {"V 3d": 70, "Gd 5d": 12, "Y 4d": 11, "O 2p": 7}, "other_spins_edge_below_the_valence_band_top_eV": 0.01, "other_spins_edge_above_the_conduction_band_bottom_eV": 0.06, "top_and_bottom_have_opposite_spins": false}, "structure": {"cell": {"a": 7.173, "c": 6.311}, "sites": [["Gd", "2a", 0, 0, 0], ["Y", "2c", 0, 0.5, 0.25], ["V", "2b", 0, 0, 0.5], ["V", "2d", 0, 0.5, 0.75], ["O", "8i", 0.1843, 0, 0.6713], ["O", "8i", 0.318, 0, 0.0759]], "relaxed_in": "r²SCAN", "starting_structure": "a calculated one from the Materials Project"}, "ground_state": {"method": "r²SCAN", "program": "our DFT code", "energy_above_hull_meV_per_atom": 1, "magnetic_order": "ferromagnetic", "kind_of_order_is_decided_in_this_method": false}, "repeats": [{"of": "the analysis of the shells", "report": ["Our own script projected VASP's r²SCAN states of our DFT code's structure on free atoms' orbitals, made orthogonal by Löwdin's method, so counts and shares are approximate.", "Filled states per atom, of the shells that this analysis covers, with their centre, and in brackets their mean energies around the 10% and the 90% mark: Gd 5d, 1.1 electrons at −2.53 eV (−3.72 to −0.94); Gd 4f, 7.1 electrons at −2.02 eV (−2.52 to −1.37); Y 4d, 1.1 electrons at −2.53 eV (−3.70 to −0.97); V 3d, 2.9 electrons at −2.99 eV (−3.76 to −1.85); O 2p, 4.8 electrons at −1.92 eV (−3.58 to −0.42).", "Energies are from the valence-band top, and states are counted down to −12 eV. A shell may have gaps between its marks, and a little weight in a distant band can pull either one far out. The d shells of Gd and Y are wide enough to take in part of their neighbours' states, so their counts can be too high."]}, {"of": "the analysis of the band edges", "report": ["Our own script projected VASP's r²SCAN states of our DFT code's structure on free atoms' orbitals, made orthogonal by Löwdin's method, so counts and shares are approximate.", "States within 0.3 eV of the valence-band top: 97% O 2p and 1% Gd 4f. The highest filled state itself is 99% O 2p.", "States within 0.3 eV of the conduction-band bottom: 68% V 3d, 12% O 2p, 9% Y 4d and 9% Gd 5d. The lowest empty state itself is 70% V 3d, 12% Gd 5d, 11% Y 4d and 7% O 2p.", "The analysis covers only Gd 5d, Gd 4f, Y 4d, V 3d and O 2p, so any other shell, such as the s of Gd, Y and V, counts among the other orbitals, however large its part.", "The other spin's edge lies 0.01 eV below the top and 0.06 eV above the bottom. The top and the bottom have the same spin."]}], "notes_on_the_results": {"notes": ["The remaining notes are on the crystal's structure and ground state.", "The magnetic order is undecided, since the lowest states are too close to rank with confidence."]}, "run_times": {"this_property": ["Our DFT code, r²SCAN single point with density of states (12 atoms, 6×6×6 k-mesh, 12×12×12 k-mesh for the density of states, spin-polarised): 69 s on 16 vCPUs (Intel Xeon)."]}}